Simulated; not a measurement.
{"formula": "TlH4Cl", "space_group": "C2/m", "property": "Bader charges", "method": {"name": "r²SCAN+rVV10, with Bader's analysis of the density", "program": "our DFT code", "known_error": "In our tests on over 100 crystals, our DFT code's and VASP's mean charges of an element differed by 0.01 e in the median, and by about 0.3 e at most, in perchlorates, where our DFT code's match a calculation with all the electrons."}, "notes": ["A Bader charge is not an oxidation state: in a salt it's usually smaller, and in an alloy it also counts how the atoms share the space.", "Our own script averages the atoms' charges, and gives any maximum of the density on a bond between two like atoms of a non-metal or metalloid to those atoms.", "The values leave out spin–orbit coupling.", "The remaining notes are on the crystal's structure and ground state.", "Without spin–orbit coupling, the gap in r²SCAN+rVV10 of a halide of Tl or Pb is typically about 10% too narrow.", "With spin–orbit coupling a gap in r²SCAN+rVV10 is usually too narrow, so it needn't be nearer the real one than the gap without."], "values": {"mean_charges_e": {"Tl": 0.76, "H": -0.01, "Cl": -0.73}, "mean_basin_volumes_Å3": {"Tl": 32.1, "H": 8.7, "Cl": 32.5}}, "structure": {"cell": {"a": 11.122, "b": 4.378, "c": 4.421, "beta": 112.39}, "sites": [["Tl", "2a", 0, 0, 0], ["H", "4i", 0.2334, 0, 0.7206], ["H", "4i", 0.2822, 0, 0.8928], ["Cl", "2d", 0, 0.5, 0.5]], "relaxed_in": "r²SCAN+rVV10", "starting_structure": "a calculated one from the Alexandria database"}, "ground_state": {"method": "r²SCAN+rVV10", "program": "our DFT code", "energy_above_hull_meV_per_atom": 59, "magnetic_order": "none"}, "notes_on_the_results": {"notes": ["The remaining notes are on the crystal's structure and ground state.", "The crystal's relaxation began in space group P-1 with 6 atoms in the primitive cell, and ended within 0.03 Å of the higher symmetry of space group C2/m."]}, "run_times": {"this_property": ["Our DFT code, r²SCAN+rVV10 single point with Bader charges (6 atoms, 420 k-points): 31 s on 4 vCPUs (Intel Xeon)."]}}